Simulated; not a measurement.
{"formula": "La2Pd4PtSn3", "space_group": "P-4m2", "property": "orbital make-up of the electronic states", "method": {"name": "r²SCAN, with Löwdin's projections of the states", "program": "our DFT code", "known_error": "In our tests on 61 crystals, our DFT code and VASP agreed within 0.05 eV on a centre and 1 point on a share nine times in ten, but another choice of orbitals often changes a share by 10 to 60% of itself, and typically moves a centre by 0.1 eV, or by 0.3 for an early metal's d and 0.7 for a metal's p."}, "notes": ["Our DFT code projects the states on free atoms' orbitals, made orthogonal by Löwdin's method, and our own script averages over energy, so counts and shares are approximate.", "A shell's centre is the mean energy of the middle 80% of its filled states, over all its element's atoms, and its marks are the means around their 10% and 90% points. Its count includes its share of the bonds, so a formally empty shell has one too.", "Energies are from the Fermi level, and states are counted down to −12 eV, or −17 for La 5d, Sn 5s and Sn 5p. A shell may have gaps between its marks, so its centre is a mean and needn't be a level. Weight in a distant band can pull a mark far out, and the centre too.", "Densities of states are of both spins, and are converged to about 5%, except beside narrow peaks and in dips. Those at the Fermi level are averaged over about 0.1 eV, so beside a steep edge they take in its tail.", "The rest of the states lies in shells that aren't named, such as most elements' outer s, or in no orbital, as between the atoms. Most metals' empty p shells aren't projected on, so their neighbours' counts and shares take in part of that weight.", "The d shell of La is wide enough to take in part of the neighbours' states, so its weight in the filled states and at the Fermi level can be too high.", "The f shell of La is empty in the free atom, so its count is mixed in from other states, and its weight in the filled states and at the Fermi level depends much on the projection.", "These states are calculated without spin–orbit coupling, which would split Pt 5d and Sn 5p."], "structure": {"cell": {"a": 4.38, "c": 11.431}, "sites": [["La", "2g", 0, 0.5, 0.2704], ["Pd", "1a", 0, 0, 0], ["Pd", "1b", 0.5, 0.5, 0], ["Pd", "2g", 0, 0.5, 0.6442], ["Pt", "1c", 0.5, 0.5, 0.5], ["Sn", "1d", 0, 0, 0.5], ["Sn", "2g", 0, 0.5, 0.8718]], "relaxed_in": "r²SCAN", "starting_structure": "a calculated one from the Alexandria database"}, "values": {"filled_shells": {"La 5d": {"electrons_per_atom": 2.0, "centre_eV": -2.43, "lower_mark_eV": -6.4, "upper_mark_eV": -0.3}, "La 4f": {"electrons_per_atom": 0.2, "centre_eV": -1.81, "lower_mark_eV": -4.3, "upper_mark_eV": -0.2}, "Pd 4d": {"electrons_per_atom": 9.3, "centre_eV": -3.29, "lower_mark_eV": -4.5, "upper_mark_eV": -1.7}, "Pt 5d": {"electrons_per_atom": 9.1, "centre_eV": -2.78, "lower_mark_eV": -4.4, "upper_mark_eV": -1.1}, "Sn 5s": {"electrons_per_atom": 1.4, "centre_eV": -7.78, "lower_mark_eV": -8.9, "upper_mark_eV": -2.3}, "Sn 5p": {"electrons_per_atom": 2.7, "centre_eV": -2.96, "lower_mark_eV": -5.0, "upper_mark_eV": -0.4}}, "states_at_the_fermi_level_per_eV_per_atom": 0.56, "mean_states_per_eV_per_atom_in_ranges_from_the_fermi_level": {"−1.5 to 0 eV": 0.62, "−0.3 to 0 eV": 0.55, "0 to 0.3 eV": 0.57, "0 to 1.5 eV": 0.53}, "shares_at_the_fermi_level_percent": {"Sn 5p": 34, "La 5d": 25, "Pd 4d": 19, "Pt 5d": 6, "La 4f": 4, "Sn 5s": 2, "the rest": 9}, "states_at_the_fermi_level_per_eV_per_atom_of_its_element": {"La 5d": 0.69, "La 4f": 0.11, "Pd 4d": 0.27, "Pt 5d": 0.34, "Sn 5s": 0.044, "Sn 5p": 0.63}}, "ground_state": {"method": "r²SCAN", "program": "our DFT code", "energy_above_hull_meV_per_atom": 80, "magnetic_order": "none"}, "notes_on_the_results": {"notes": ["Within 1.5 eV of the Fermi level the density of states, per eV and atom and averaged over about 0.1 eV, is highest (0.81) at −1.40 eV. Within 1.5 eV of the Fermi level it is lowest (0.35) at +1.10 eV."]}, "run_times": {"this_property": ["Our DFT code, r²SCAN single point with density of states (10 atoms, 192 k-points, 1,350-point k-mesh for the density of states): 35 s on 16 vCPUs (AMD EPYC)."]}}